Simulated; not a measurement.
{"film": "amorphous InGaZnO₄ (cooled at 270 K/ps)", "defect": "one added H", "method": "Plane-wave PAW DFT in VASP 6.6.1, with the potentials In_d, Ga_d_GW, Zn, O and H, at 450 eV, in a periodic amorphous cell of about 72 metal atoms, made self-consistent at the one k-point (¼, ¼, ¼). Each run begins with a rough one in PBEsol, which in a charged cell gives a BRMIX warning, as it starts from neutral atoms. Every run is a single point at a structure that r²SCAN relaxed in our DFT code, in a cell that a learned potential had quenched. A defect's structure is a minimum from a search about one site. It needn't be the lowest there, nor its charge the stable one. The cell has one defect for about 100 O, and a uniform background cancels any charge. Its O are matched to the perfect film's by the least movement, which also names any vacant site, and a distance from the defect is from the nearest of that site and its H. r²SCAN and LAK are meta-GGAs, and HSE06 is a screened hybrid. A quadrupole coupling, as NMR sees it, is C_Q = eQV_zz/h, where V_zz is the largest principal value in size of the electric field gradient at the nucleus, with the atoms at rest and no spin. η is that tensor's asymmetry, from 0 to 1, and near 1 the sign of C_Q means little. Q is 2.85783 for ²H, −25.58 for ¹⁷O, 772 for ¹¹⁵In, 107 for ⁷¹Ga and 122 for ⁶⁷Zn, in mb (Pyykkö, Mol. Phys. 116, 1328, 2018), the last good to 8%. The cores are frozen, so their polarisation is left out. The atoms described are any H, any hydroxyl's O, the nearest metal to any H on metal and, where electrons are trapped, the nearby metal or pair of metals whose spheres gain most s electrons in r²SCAN. Beside an H, those must also match the metals that hold the electrons in our DFT code. If that leaves no O or no metal, the most changed one is added, which is that within 4 Å whose 1s level the defect moves most, up or down. In, Ga and Zn count as bonded to O within 2.65, 2.35 and 2.5 Å, and to H within 2.45, 2.2 and 2.25, and H to O within 1.3.", "film's_making": "The film is modelled by 8 cubic, periodic and stoichiometric cells of 168 atoms, with no surface and no hydrogen of their own. A learned potential cooled each from a melt, at 270 K/ps from 1,900 to 700 K, at no pressure. r²SCAN relaxed the cells to zero pressure, though a cube keeps a shear stress of about 1 GPa, and aged them: it put a vacancy (neutral, and +2) or a proton at each O, or a hydride beside each metal atom, relaxed, undid that and relaxed again, and kept any form that was over 0.04 eV lower with no O–O or metal–metal bond. A wider search can still find lower ones. A sputtered or ALD film isn't made so, and its structure may differ.", "known_errors": "Against PySCF's r²SCAN with all electrons in 11 small molecules, the gradients at In, Ga and Zn were on average 10 to 12% too small with the usual potentials, and 2 to 4% with semicore ones, which free the next s and p shells. With either they were about 4% too small at O, and 3% too large at H. In four cells of amorphous InGaZnO₄, semicore potentials raised In's by 10%, Ga's by 9% and Zn's by 4%. No value here is corrected for that. In five defects' cells with the usual potentials, a cutoff of 600 eV or four k-points moved an element's in r²SCAN by under 1% on average. No larger cell was tried, and no second code has repeated a film.", "lab_check": "Against seven measured couplings of Zn, Ga and O in crystalline oxides and hydroxides, r²SCAN's median miss was 20%, which misses our bar of 15%, LAK's 20% and HSE06's 18%. r²SCAN's were 20 to 26% too small at three Ga, 43% at the one Zn, and up to 17% too large at three O. With semicore potentials, which we tried afterwards, its median miss was 18%. We found none at In or H, or in a film.", "series": "Quadrupole couplings: added H atoms in amorphous InGaZnO₄ (cooled at 270 K/ps)", "cell": {"name": "cell 2, site 146", "atoms_with_no_defect": "In24 Ga24 Zn24 O96", "side_Å": 13.05, "film's_density_g/cm³": 5.75}, "charge": "−1", "hydrogen_is": "H on metal", "atoms_within_4_Å_of_the_defect_or_described_below,_by_their_numbers_in_this_cell,_xyz_in_Å": "H 168: 0.00 0.00 0.00; In 17: -1.02 -0.77 1.21; Zn 63: 1.37 1.25 -0.97; O 146: -0.56 2.21 -1.02; O 92: 1.77 -0.40 -1.86; O 167: 0.65 -2.33 1.07; O 109: -2.18 1.08 1.33; In 18: 2.06 -1.87 -0.47; O 76: 1.98 1.99 0.64; O 126: -1.26 -2.60 -0.99; Ga 26: -1.72 2.52 0.37; Zn 59: -1.53 1.40 -2.56; O 135: -0.98 -0.48 3.35; O 138: 3.17 -1.10 1.20; O 122: -2.57 -0.19 -2.49; O 150: -2.96 -1.71 1.38; Ga 30: -2.74 -1.82 -1.72; Zn 69: 1.09 -0.43 -3.61; In 0: 3.32 0.95 1.83; O 88: 1.83 2.50 -2.43; O 140: 1.73 1.17 3.38", "about_this_form": ["This form came from a search for H on metal, which usually isn't the lowest at this charge: in r²SCAN a hydroxyl beside a metal–metal bond is often lower.", "The film doesn't go back once this defect is undone, so its changes include a lasting rearrangement."], "nuclei": [{"nucleus": "²H of atom 168", "is": "an H on metal", "neighbours_(and_how_many_O_each_metal_has)": "In at 1.76 Å (4 O), Zn at 2.10 Å (4 O); nearest O at 2.50 and 2.60 Å", "C_Q_MHz": {"r²SCAN": 0.063, "LAK": 0.066, "HSE06": 0.065}, "η": {"r²SCAN": 0.09, "LAK": 0.1, "HSE06": 0.08}}, {"nucleus": "¹⁷O of atom 150", "is": "the most changed O within 4 Å", "neighbours_(and_how_many_O_each_metal_has)": "Ga at 1.91 Å (4 O), Ga at 1.94 Å (5 O), In at 2.17 Å (4 O)", "from_the_defect_Å": 3.69, "in_the_perfect_film": "Ga at 1.86 Å (5 O), Ga at 1.91 Å (4 O), In at 2.14 Å (5 O)", "moved_from_there_Å": 0.38, "in_the_perfect_film_in_r²SCAN": {"C_Q_MHz": 5.21, "η": 0.67}, "C_Q_MHz": {"r²SCAN": 5.49, "LAK": 5.21, "HSE06": 5.71}, "η": {"r²SCAN": 0.5, "LAK": 0.5, "HSE06": 0.51}}, {"nucleus": "¹¹⁵In of atom 17", "is": "the nearest metal to an H on metal", "neighbours": "O at 2.16, 2.17, 2.19 and 2.28 Å; H at 1.76 Å; nearest metal Zn at 3.07 Å", "from_the_defect_Å": 1.76, "in_the_perfect_film": "O at 2.12, 2.14, 2.16, 2.17 and 2.17 Å; nearest metal In at 3.02 Å", "moved_from_there_Å": 0.36, "in_the_perfect_film_in_r²SCAN": {"C_Q_MHz": 221, "η": 0.67}, "C_Q_MHz": {"r²SCAN": -352, "LAK": -348, "HSE06": -370}, "η": {"r²SCAN": 0.7, "LAK": 0.68, "HSE06": 0.69}}], "other_atoms_within_4_Å": {"columns": "the atom (and its neighbours), its distance from the defect in Å, C_Q in MHz in the perfect film in r²SCAN, the same here in r²SCAN, LAK and HSE06, and η here in r²SCAN", "rows": ["Zn 63 (4 O and 1 H, was 4 O) 2.10 31.2 -24.5 -24.8 -25.6 0.97", "O 146 (InGaZn2) 2.50 -3.02 -3.66 -3.59 -3.73 0.55", "O 92 (InZn2) 2.59 5.24 5.07 4.59 5.27 0.64", "O 167 (In3Zn) 2.64 -3.35 -3.43 -3.29 -3.62 0.58", "O 109 (InGaZn) 2.77 4.93 -3.22 -3.00 -3.39 0.82", "In 18 (5 O) 2.82 188 -146 -146 -158 0.29", "O 76 (In2Zn) 2.88 4.66 4.96 4.48 5.21 0.23", "O 126 (InGa2, was In2Ga) 3.05 4.65 5.05 4.77 5.24 0.53", "Ga 26 (4 O) 3.08 19.8 20.3 20.5 21.3 0.32", "Zn 59 (4 O) 3.29 23.3 24.9 25.2 25.2 0.89", "O 135 (In2GaZn) 3.52 2.40 2.58 2.48 2.72 0.57", "O 138 (In2Zn, was In2Zn2) 3.56 3.41 3.45 3.23 3.63 0.88", "O 122 (InGaZn) 3.59 -4.02 -4.35 -4.07 -4.48 0.96", "Ga 30 (4 O) 3.72 16.7 17.4 17.5 18.0 0.56", "Zn 69 (4 O) 3.80 -27.7 -26.9 -27.3 -28.3 0.62", "In 0 (6 O) 3.91 -228 -237 -236 -250 0.41", "O 88 (In2Zn) 3.94 5.32 5.21 4.83 5.49 0.72", "O 140 (InGa2) 3.97 5.16 5.10 4.71 5.35 0.66"]}, "run_times": ["r²SCAN ground state, with core levels and field gradients, in VASP, 2 runs (168 to 169 atoms): 726 to 799 s each on 16 vCPUs (AMD EPYC).", "LAK ground state, with core levels and field gradients, in VASP (169 atoms): 889 s on 16 vCPUs (AMD EPYC).", "HSE06 ground state, with core levels and field gradients, in VASP (169 atoms): 3,990 s on 16 vCPUs (AMD EPYC)."]}